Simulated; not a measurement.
{"formula": "ScMg3", "space_group": "Fm-3m", "property": "Bader charges", "method": {"name": "r²SCAN, with Bader's analysis of the density", "program": "our DFT code", "known_error": "In our tests on over 100 crystals, our DFT code's and VASP's mean charges of an element differed by 0.01 e in the median, and by about 0.3 e at most, in perchlorates, where our DFT code's match a calculation with all the electrons."}, "notes": ["Sites are numbered by element in the order of the structure's list, and are given only where an element's atoms differ by 0.05 e or more.", "A Bader charge is not an oxidation state: in a salt it's usually smaller, and in an alloy it also counts how the atoms share the space.", "Our own script averages the atoms' charges, and gives any maximum of the density on a bond between two like atoms of a non-metal or metalloid to those atoms.", "Electrons between the atoms, as in an electride, count as an atom's unless the density has a maximum there."], "structure": {"cell": {"a": 7.108}, "sites": [["Sc", "4a", 0, 0, 0], ["Mg", "4b", 0.5, 0.5, 0.5], ["Mg", "8c", 0.25, 0.25, 0.25]], "relaxed_in": "r²SCAN", "starting_structure": "a calculated one from the Alexandria database"}, "values": {"mean_charges_e": {"Sc": 0.77, "Mg": -0.26}, "charges_of_unlike_sites_e": {"Mg1": 1.2, "Mg2": -0.99}, "mean_basin_volumes_Å3": {"Sc": 19.6, "Mg": 23.4}}, "ground_state": {"method": "r²SCAN", "program": "our DFT code", "energy_above_hull_meV_per_atom": 0, "magnetic_order": "none"}, "run_times": {"this_property": ["Our DFT code, r²SCAN single point with Bader charges (4 atoms, 13×13×13 k-mesh): 4 s on 4 vCPUs (AMD EPYC)."]}}